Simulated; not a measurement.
{"formula": "V3Rh3Pd2", "space_group": "Immm", "property": "orbital make-up of the electronic states", "method": {"name": "r²SCAN, with Löwdin's projections of the states", "program": "our DFT code", "known_error": "In our tests on 61 crystals, our DFT code and VASP agreed within 0.05 eV on a centre and 1 point on a share nine times in ten, but another choice of orbitals often changes a share by 10 to 60% of itself, and typically moves a centre by 0.1 eV, or by 0.3 for an early metal's d and 0.7 for a metal's p."}, "notes": ["Our DFT code projects the states on free atoms' orbitals, made orthogonal by Löwdin's method, and our own script averages over energy, so counts and shares are approximate.", "A shell's centre is the mean energy of the middle 80% of its filled states, over all its element's atoms, and its marks are the means around their 10% and 90% points. Its count includes its share of the bonds, so a formally empty shell has one too.", "Energies are from the Fermi level, and states are counted down to −12 eV, or −17 for V 3d. A shell may have gaps between its marks, so its centre is a mean and needn't be a level. Weight in a distant band can pull a mark far out, and the centre too.", "Densities of states are of both spins, and are converged to about 5%, except beside narrow peaks and in dips. Those at the Fermi level are averaged over about 0.1 eV, so beside a steep edge they take in its tail.", "The rest of the states lies in shells that aren't named, such as most elements' outer s, or in no orbital, as between the atoms. Most metals' empty p shells aren't projected on, so their neighbours' counts and shares take in part of that weight."], "caution": "The crystal's structure or ground state is in some doubt; see the notes after the results.", "values": {"filled_shells": {"V 3d": {"electrons_per_atom": 3.8, "centre_eV": -1.99, "lower_mark_eV": -4.7, "upper_mark_eV": -0.3}, "Rh 4d": {"electrons_per_atom": 8.3, "centre_eV": -3.09, "lower_mark_eV": -5.0, "upper_mark_eV": -1.0}, "Pd 4d": {"electrons_per_atom": 9.2, "centre_eV": -3.49, "lower_mark_eV": -5.3, "upper_mark_eV": -1.4}}, "states_at_the_fermi_level_per_eV_per_atom": 0.81, "mean_states_per_eV_per_atom_in_ranges_from_the_fermi_level": {"−1.5 to 0 eV": 1.04, "−0.3 to 0 eV": 0.93, "0 to 0.3 eV": 0.72, "0 to 1.5 eV": 1.08}, "shares_at_the_fermi_level_percent": {"V 3d": 53, "Rh 4d": 23, "Pd 4d": 11, "the rest": 12}, "states_at_the_fermi_level_per_eV_per_atom_of_its_element": {"V 3d": 1.15, "Rh 4d": 0.49, "Pd 4d": 0.37}}, "structure": {"cell": {"a": 3.686, "b": 3.849, "c": 15.583}, "sites": [["V", "2a", 0, 0, 0], ["V", "4j", 0.5, 0, 0.3775], ["Rh", "2c", 0.5, 0.5, 0], ["Rh", "4j", 0.5, 0, 0.1204], ["Pd", "4i", 0, 0, 0.2534]], "relaxed_in": "r²SCAN", "starting_structure": "a calculated one from the Alexandria database"}, "ground_state": {"method": "r²SCAN", "program": "our DFT code", "energy_above_hull_meV_per_atom": 51, "magnetic_order": "antiferromagnetic"}, "notes_on_the_results": {"notes": ["Within 1.5 eV of the Fermi level the density of states, per eV and atom and averaged over about 0.1 eV, is highest (1.43) at +1.35 eV. Within 1.5 eV of the Fermi level it is lowest (0.71) at +0.15 eV.", "The remaining notes are on the crystal's structure and ground state.", "Only some starts reach its moments, and DFT often gives such a metal moments that the real one lacks, so this one's may not be real."]}, "run_times": {"this_property": ["Our DFT code, r²SCAN single point with density of states (16 atoms, 7×7×7 k-mesh, 13×13×13 k-mesh for the density of states, spin-polarised): 8.3 min on 16 vCPUs (AMD EPYC)."]}}